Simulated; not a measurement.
{"formula": "Ag4GeO4", "space_group": "P-1", "property": "refractive index and optical absorption", "method": {"name": "r²SCAN by independent particles, moved to HSE06's gap, without excitons, local fields, phonons or spin–orbit coupling", "program": "dft", "known_error": "In our tests on 54 crystals with direct gaps over 1.2 eV, it missed the refractive index measured below the gap by 3% on average, while Abbe numbers were about a quarter too high, and absorption near the edge was often only half the measured."}, "notes": ["The onsets share the error of HSE06's gap. In our tests on 80 compounds of Cu or Ag, HSE06 missed the measured gap by 0.35 eV on average, and was usually too narrow.", "The remaining notes are on the crystal's structure and ground state.", "A real form can lie above another if it is made at high pressure or temperature. DFT can also misrank two forms, as r²SCAN puts rutile above anatase, and hcp Co above bcc.", "r²SCAN puts Cu's and Ag's filled d levels too high, so such a compound's gap is typically 0.8 to 1.5 eV too narrow, and can close."], "caution": "Some of these results are doubtful; see the notes after them.", "values": {"refractive_index_at_long_wavelengths": 2.35, "electronic_permittivity": 5.53, "refractive_index_at_589_nm": 2.51, "refractive_index_at_589_nm_by_polarisation": {"at 43° from a": 2.48, "at 23° from b": 2.49, "at 40° from c": 2.57}, "birefringence_at_long_wavelengths": 0.05, "birefringence_at_589_nm": 0.088, "abbe_number": null, "onset_of_direct_absorption_at_1_per_μm_eV": 1.47, "onset_above_band_gap_eV": 0.49, "onset_of_direct_absorption_at_10_per_μm_eV": 2.62, "direct_absorption_at_589_nm_per_μm": 5.0, "efficiency_of_an_ideal_solar_cell_0.5_μm_thick_by_direct_absorption_percent": 22.3}, "structure": {"cell": {"a": 6.475, "b": 8.466, "c": 10.089, "alpha": 107.22, "beta": 93.4, "gamma": 95.39}, "sites": [["Ag", "2i", 0.0191, 0.0161, 0.2485], ["Ag", "2i", 0.0509, 0.4227, 0.8603], ["Ag", "2i", 0.0892, 0.3634, 0.3703], ["Ag", "2i", 0.2273, 0.8226, 0.9143], ["Ag", "2i", 0.3229, 0.1823, 0.5268], ["Ag", "2i", 0.4128, 0.6016, 0.6686], ["Ag", "2i", 0.4436, 0.6525, 0.1618], ["Ag", "2i", 0.48, 0.9649, 0.7439], ["Ge", "2i", 0.199, 0.7699, 0.4412], ["Ge", "2i", 0.2771, 0.2483, 0.0603], ["O", "2i", 0.0478, 0.347, 0.5786], ["O", "2i", 0.0824, 0.355, 0.1543], ["O", "2i", 0.2214, 0.9519, 0.5868], ["O", "2i", 0.2222, 0.2203, 0.8826], ["O", "2i", 0.2422, 0.8248, 0.2898], ["O", "2i", 0.2802, 0.0578, 0.0984], ["O", "2i", 0.3866, 0.6385, 0.4661], ["O", "2i", 0.4801, 0.6243, 0.8881]], "relaxed_in": "r²SCAN", "starting_structure": "a measured one from the Crystallography Open Database"}, "ground_state": {"method": "r²SCAN", "program": "dft", "energy_above_hull_meV_per_atom": 17, "magnetic_order": "none"}, "notes_on_the_results": {"notes": ["Every transition is moved up by 0.82 eV, which makes the least direct gap 1.06 eV, as in HSE06. The band gap in HSE06 is 0.98 eV, and without phonons nothing is absorbed between the two.", "The transition across r²SCAN's least direct gap, at Γ, is weak: its Kane energy 2|p|²/m is 0.03 eV, as a mean over polarisations. No transition at that point up to 3.0 eV higher has a mean Kane energy of 1 eV.", "Direct absorption that is under 1 per μm, but can still matter in a thick piece, begins at the least direct gap of 1.06 eV.", "Some polarisation reaches 1 per μm at 1.07 eV, and at 1.56 eV all of them do, a spread of 0.49 eV. The first polarisation lies at 43° from c and the last at 26° from a, 76° apart. In between, the strongest absorption falls back to 0.95 per μm, at 1.34 eV.", "Up to 8 eV, the mean ε₂, smoothed, has a peak of 4.0 at 5.1 eV.", "Light of 589 nm lies above the direct gap, so the index there is the real part of a complex one, which we haven't tested and which can change fast with the wavelength. The mean index rises by 0.0347 from 656 to 486 nm, for an Abbe number of 43.6, which doesn't count, since the crystal absorbs at or near those wavelengths.", "Sunlight (AM1.5G) offers 49.4 mA/cm² above the band gap of 0.98 eV, of which a film 500 nm thick on a mirror, with no reflection at its front, absorbs 35.5 by direct transitions. With only the radiative loss of a perfect absorber with that gap, a film's efficiency would be 22.3%. That is as uncertain as the absorption near the edge.", "The shift exceeds the gap that it corrects, so the strength of the absorption near the edge is uncertain.", "The remaining notes are on the crystal's structure and ground state.", "The crystal lies 17 meV per atom above another structure of this formula, one built by analogy in space group P4_2/n."]}, "run_times": {"this_property": ["HSE06 single point with band energies (36 atoms, 24 k-points, bands at 5 k-points): 95 s on 32 vCPUs (AMD EPYC).", "HSE06 single point (36 atoms, 24 k-points): 4.2 min on 32 vCPUs (AMD EPYC).", "r²SCAN single point with independent-particle optics, 2 runs (36 atoms, 72 k-points): 63 s (1 k-point for the optics, 42 empty bands) and 56 min (111 empty bands) on 16 vCPUs (AMD EPYC).", "Together these used 18 vCPU-hours."]}}